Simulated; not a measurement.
{"formula": "PaON", "space_group": "F-43m", "property": "refractive index and optical absorption", "method": {"name": "r²SCAN by independent particles, moved to HSE06's gap, without excitons, local fields, phonons or spin–orbit coupling", "program": "dft", "known_error": "In our tests on 54 crystals with direct gaps over 1.2 eV, it missed the refractive index measured below the gap by 3% on average, while Abbe numbers were about a quarter too high, and absorption near the edge was often only half the measured."}, "notes": ["If p, d or f levels of Pa form a band edge, spin–orbit coupling mixes them, which can brighten a weak or forbidden transition, though not one that parity forbids. r²SCAN misplaces the f levels of Pa, so the transitions from or to them are unreliable.", "The onsets share the error of HSE06's gap. In our three tests on gaps that end in an empty f level, HSE06 without spin–orbit coupling lay 0 to 1.1 eV above the measured optical gap.", "Coordinates of k are in the reciprocal axes of the conventional cell.", "The remaining notes are on the crystal's structure and ground state.", "Few compounds of Pa have been made, so a missing competing phase is likelier than usual.", "Where empty 5f levels set the gap, that in r²SCAN can be far narrower than a hybrid functional's, and we haven't tested it against measurement.", "With spin–orbit coupling a gap in r²SCAN is usually too narrow, so it needn't be nearer the real one than the gap without."], "caution": "Some of these results are doubtful; see the notes after them.", "structure": {"cell": {"a": 5.4}, "sites": [["Pa", "4a", 0, 0, 0], ["O", "4c", 0.25, 0.25, 0.25], ["N", "4d", 0.75, 0.75, 0.75]], "relaxed_in": "r²SCAN", "starting_structure": "a calculated one from the Alexandria database"}, "values": {"refractive_index_at_long_wavelengths": 2.7, "electronic_permittivity": 7.28, "refractive_index_at_589_nm": 2.85, "abbe_number": 14, "onset_of_direct_absorption_at_1_per_μm_eV": 3.65, "onset_above_band_gap_eV": 0.2, "onset_of_direct_absorption_at_10_per_μm_eV": 3.72, "direct_absorption_at_589_nm_per_μm": 0, "efficiency_of_an_ideal_solar_cell_0.5_μm_thick_by_direct_absorption_percent": 0.7}, "ground_state": {"method": "r²SCAN", "program": "dft", "energy_above_hull_meV_per_atom": 14, "magnetic_order": "none"}, "notes_on_the_results": {"notes": ["Every transition is moved up by 1.05 eV, which makes the least direct gap 3.65 eV, as in HSE06. The band gap in HSE06 is 3.45 eV, and without phonons nothing is absorbed between the two.", "The transition across r²SCAN's least direct gap, at a point near k = (0.61, 0.61, 0.01), is weak: its Kane energy 2|p|²/m is 0.03 eV, as a mean over polarisations. The first transition at that point whose mean Kane energy is 1 eV or more lies 1.43 eV higher. But absorption is strong just above that gap, so the transition across the least direct gap doesn't describe the edge.", "Up to 11 eV, the mean ε₂, smoothed by 0.1 eV, has peaks of 16 at 4.5 eV, 5.9 at 7.7 eV and 7.1 at 9.3 eV.", "Spin–orbit coupling, which is left out, narrows the least direct gap by 0.23 eV, and may move the onsets by as much.", "The remaining notes are on the crystal's structure and ground state.", "The crystal lies 14 meV per atom above another structure of this formula, one from Alexandria in space group Pnma."]}, "run_times": {"this_property": ["HSE06 single point with band energies (3 atoms, 6×6×6 k-mesh, bands at 4 k-points): 11 s on 16 vCPUs (Intel Xeon).", "r²SCAN single point with independent-particle optics (3 atoms, 432 k-points, 34 bands, k·p interpolation between the k-points): 18 s on 4 vCPUs (Intel Xeon).", "r²SCAN single point with independent-particle optics (3 atoms, 432 k-points, 1 k-point for the optics, 18 empty bands): 8 s on 4 vCPUs (Intel Xeon).", "Together these used 4.7 vCPU-minutes."]}}